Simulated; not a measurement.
{"formula": "SrZn6", "space_group": "Pnma", "property": "relaxed structure and formation energy", "method": {"name": "r²SCAN", "program": "dft", "known_error": "On alloys and other crystals with few anions or none in our tests, it missed measured formation enthalpies by 0.05 eV per atom and volumes by 1.5% on average. Its competing phases and elements may have used any of our builds. Put on one zero, their energies agreed within 0.13 meV per atom in nine of ten, but about one magnetic run in fifty ended in another state."}, "notes": ["A learned potential took the relaxation's first steps, and DFT finished it. No distortion of lower symmetry was looked for, except any that an order of spins or orbitals brings, so the crystal may be unstable against one.", "The hull is built from a list of measured and predicted phases of these elements, in the same method. Most of those were relaxed by a learned potential and then loosely by DFT, which in a few left the potential's cell as it was.", "The states at the Fermi level are averaged over about 0.1 eV.", "A label such as Zn1 counts that element's sites, in the structure's order.", "The formation energy is relative to fcc Sr (ferromagnetic in r²SCAN, unlike the real metal; the moments lower that metal by about 8 meV per Sr atom) and hcp Zn.", "Our list of phases has no other structure of this formula, so none was compared."], "values": {"formation_energy_eV_per_atom": -0.183, "energy_above_hull_meV_per_atom": 66, "cohesive_energy_eV_per_atom": 1.7, "band_gap_eV": 0.0, "states_at_fermi_level_per_eV_per_atom": 0.27, "unenhanced_sommerfeld_coefficient_mJ_per_K2_per_mol_of_atoms": 0.63, "density_g_per_cm3": 6.57, "volume_Å3_per_atom": 17.34, "magnetic_order": "none", "dimensions_of_bonding": 3, "is_polar": false, "nearest_neighbours_Å": {"Zn–Zn": 2.51, "Sr–Zn": 3.06}, "neighbours": {"Sr": "19 Zn at 3.06 to 3.49 Å", "Zn1": "9 Zn (5 at 2.58 to 2.64 and 4 at 2.96 to 3.18 Å) and 3 Sr at 3.08 Å", "Zn2": "9 Zn at 2.59 to 2.92 Å and 3 Sr (1 at 3.35 and 2 at 3.40 Å) [icosahedron]", "Zn3": "10 Zn at 2.64 to 3.16 Å and 4 Sr (1 at 3.32, 1 at 3.42 and 2 at 3.49 Å)", "Zn4": "8 Zn (5 at 2.64 to 2.71 and 3 at 3.16 to 3.18 Å) and 3 Sr (2 at 3.06 and 1 at 3.07 Å)", "Zn5": "9 Zn at 2.51 to 2.88 Å and 3 Sr (1 at 3.32, 1 at 3.40 and 1 at 3.44 Å) [icosahedron]"}, "lowest_mixture_of_other_formulas": [{"formula": "SrZn5", "space_group": "Pnma", "share_of_atoms": 0.747, "formation_energy_eV_per_atom": -0.26, "structure_is_from": "the Materials Project"}, {"formula": "Sr4Zn51", "space_group": "R-3", "share_of_atoms": 0.254, "formation_energy_eV_per_atom": -0.219, "structure_is_from": "the Materials Project"}], "energy_above_that_mixture_meV_per_atom": 66}, "structure": {"cell": {"a": 8.585, "b": 5.253, "c": 10.763}, "sites": [["Sr", "4c", 0.2373, 0.25, 0.0595], ["Zn", "4c", 0.0819, 0.25, 0.5203], ["Zn", "4c", 0.1875, 0.25, 0.7506], ["Zn", "4c", 0.3632, 0.25, 0.361], ["Zn", "4c", 0.4395, 0.25, 0.5986], ["Zn", "8d", 0.0674, 0.0108, 0.3108]], "relaxed_in": "r²SCAN", "before_relaxation": {"source": "a calculated one from the Alexandria database", "space_group": "Pnma", "cell": {"a": 8.552, "b": 5.479, "c": 10.866}, "sites": [["Sr", "4c", 0.2378, 0.25, 0.0594], ["Zn", "4c", 0.0896, 0.25, 0.5217], ["Zn", "4c", 0.1868, 0.25, 0.7541], ["Zn", "4c", 0.3608, 0.25, 0.3602], ["Zn", "4c", 0.4326, 0.25, 0.598], ["Zn", "8d", 0.0667, 0.0146, 0.3107]]}}, "notes_on_the_results": {"notes": ["No lower state came from starting with parallel spins."]}, "run_times": {"relaxation_and_ground_state": ["The learned potential PET-MAD, first guess at the structure, which DFT may not use (28 atoms): 16 s on 4 vCPUs (Intel Xeon).", "r²SCAN single point (28 atoms, 24 k-points, spin-polarised): 85 s on 4 vCPUs (Intel Xeon).", "r²SCAN single point, 4 runs (28 atoms): from 14 s (72 k-points, spin-polarised, light settings) to 27 s (200 k-points) on 16 vCPUs (Intel Xeon), summing to 77 s.", "r²SCAN relaxation, 2 runs (28 atoms): 32 s (90 k-points, 5 steps) and 42 s (200 k-points, 3 steps) on 16 vCPUs (Intel Xeon).", "r²SCAN single point with band energies (28 atoms, 96 k-points, bands at 116 k-points): 91 s on 16 vCPUs (Intel Xeon).", "Together these used 71 vCPU-minutes."]}}